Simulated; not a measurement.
{"formula": "TlCaZnBr5", "space_group": "C2/c", "property": "Bader charges", "method": {"name": "r²SCAN+rVV10, with Bader's analysis of the density", "program": "our DFT code", "known_error": "In our tests on over 100 crystals, our DFT code's and VASP's mean charges of an element differed by 0.01 e in the median, and by about 0.3 e at most, in perchlorates, where our DFT code's match a calculation with all the electrons."}, "notes": ["Sites are numbered by element in the order of the structure's list, and are given only where an element's atoms differ by 0.05 e or more.", "A Bader charge is not an oxidation state: in a salt it's usually smaller, and in an alloy it also counts how the atoms share the space.", "Our own script averages the atoms' charges, and gives any maximum of the density on a bond between two like atoms of a non-metal or metalloid to those atoms.", "The values leave out spin–orbit coupling.", "The remaining notes are on the crystal's structure and ground state.", "Without spin–orbit coupling, the gap in r²SCAN+rVV10 of a halide of Tl or Pb is typically about 10% too narrow.", "With spin–orbit coupling a gap in r²SCAN+rVV10 is usually too narrow, so it needn't be nearer the real one than the gap without."], "values": {"mean_charges_e": {"Tl": 0.73, "Ca": 1.56, "Zn": 1.04, "Br": -0.67}, "charges_of_unlike_sites_e": {"Br1": -0.75, "Br2": -0.64, "Br3": -0.65}, "mean_basin_volumes_Å3": {"Tl": 33.5, "Ca": 13.8, "Zn": 13.8, "Br": 40.1}}, "structure": {"cell": {"a": 9.256, "b": 12.333, "c": 9.996, "beta": 113.13}, "sites": [["Tl", "4e", 0, 0.3528, 0.25], ["Ca", "4a", 0, 0, 0], ["Zn", "4e", 0, 0.6824, 0.25], ["Br", "4e", 0, 0.0947, 0.25], ["Br", "8f", 0.1266, 0.2111, 0.6254], ["Br", "8f", 0.1786, 0.4276, 0.947]], "relaxed_in": "r²SCAN+rVV10", "starting_structure": "a calculated one from the Alexandria database"}, "ground_state": {"method": "r²SCAN+rVV10", "program": "our DFT code", "energy_above_hull_meV_per_atom": 34, "magnetic_order": "none"}, "run_times": {"this_property": ["Our DFT code, r²SCAN+rVV10 single point with Bader charges (16 atoms, 84 k-points): 22 s on 16 vCPUs (Intel Xeon)."]}}